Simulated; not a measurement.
{"formula": "Y6AsO12", "space_group": "R-3", "property": "Bader charges", "method": {"name": "r²SCAN, with Bader's analysis of the density", "program": "our DFT code", "known_error": "In our tests on over 100 crystals, our DFT code's and VASP's mean charges of an element differed by 0.01 e in the median, and by about 0.3 e at most, in perchlorates, where our DFT code's match a calculation with all the electrons."}, "notes": ["A Bader charge is not an oxidation state: in a salt it's usually smaller, and in an alloy it also counts how the atoms share the space.", "Our own script averages the atoms' charges, and gives any maximum of the density on a bond between two like atoms of a non-metal or metalloid to those atoms.", "Electrons between the atoms, as in an electride, count as an atom's unless the density has a maximum there.", "The remaining notes are on the crystal's structure and ground state.", "r²SCAN can give a metal moments that are too large, or that the real one lacks, and can choose the wrong order."], "caution": "The crystal's structure or ground state is in some doubt; see the notes after the results.", "values": {"mean_charges_e": {"Y": 2.23, "As": 2.8, "O": -1.35}, "mean_basin_volumes_Å3": {"Y": 12.3, "As": 6.4, "O": 14.1}}, "structure": {"cell": {"a": 9.659, "c": 9.238}, "sites": [["Y", "18f", 0.0516, 0.2609, 0.6517], ["As", "3a", 0, 0, 0], ["O", "18f", 0.0375, 0.2261, 0.4033], ["O", "18f", 0.0438, 0.1821, 0.8922]], "relaxed_in": "r²SCAN", "starting_structure": "a calculated one from the Alexandria database"}, "ground_state": {"method": "r²SCAN", "program": "our DFT code", "energy_above_hull_meV_per_atom": 69, "magnetic_order": "ferromagnetic"}, "notes_on_the_results": {"notes": ["The remaining notes are on the crystal's structure and ground state.", "The ground state's Fermi level lies about 0.1 eV below a gap of about 4.1 eV, with 1 hole between them for every 19 atoms. The crystal's carriers and moments are those of holes in its anions' p bands. A functional without exact exchange spreads such holes too far, and so can a hybrid on the same symmetric structure. A real crystal would probably trap them, on single anions or in bonds between two, and not be a magnetic metal."]}, "run_times": {"this_property": ["Our DFT code, r²SCAN single point with Bader charges (19 atoms, 325 k-points, spin-polarised): 44 s on 16 vCPUs (AMD EPYC)."]}}